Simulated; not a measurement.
{"formula": "RbK2TlBr4", "space_group": "P2/m", "property": "effective masses", "method": {"name": "r²SCAN+rVV10 without spin–orbit coupling or phonons, as the bare bands' conductivity masses, averaged over each edge's carriers at 300 K", "program": "The DFT code and BoltzTraP2 26.3.1"}, "notes": ["A carrier's mass is the harmonic mean over directions.", "The distance to the next band is the least at one k-point, among the states within 0.1 eV of the edge.", "Spin–orbit coupling on its heavy atoms can change the masses markedly.", "Coordinates of k are in the reciprocal axes of the conventional cell.", "The remaining notes are on the crystal's structure and ground state.", "Without spin–orbit coupling, the gap in r²SCAN+rVV10 of a halide of Tl or Pb is typically about 10% too narrow.", "With spin–orbit coupling a gap in r²SCAN+rVV10 is usually too narrow, so it needn't be nearer the real one than the gap without."], "caution": "Some of these results are doubtful; see the notes after them.", "values": {"electron_mass_mₑ": 0.64, "electron_masses_by_direction_mₑ": {"along b": 0.43, "at 5° from the normal to the ab plane": 0.61, "at 5° from a": 1.4}, "electron_density_of_states_mass_mₑ": 0.69, "effective_density_of_conduction_states_at_300_K_per_cm3": 1.4e+19, "conduction_bottom_at": "zone-boundary point k = (0.5, 0, 0)", "distance_to_the_next_conduction_band_eV": 0.75, "hole_mass_mₑ": 3.2, "hole_masses_by_direction_mₑ": {"at 13° from the normal to the ab plane": 1.7, "along b": 5.5, "at 13° from a": 6.6}, "hole_density_of_states_mass_mₑ": 4.4, "effective_density_of_valence_states_at_300_K_per_cm3": 2.4e+20, "valence_top_at": "zone-boundary point k = (0, 0, 0.5)", "distance_to_the_next_valence_band_eV": 0.69}, "structure": {"cell": {"a": 8.094, "b": 4.677, "c": 8.161, "beta": 109.3}, "sites": [["Rb", "1a", 0, 0, 0], ["K", "1f", 0, 0.5, 0.5], ["K", "1g", 0.5, 0, 0.5], ["Tl", "1e", 0.5, 0.5, 0], ["Br", "2m", 0.2504, 0, 0.7415], ["Br", "2n", 0.2572, 0.5, 0.2607]], "relaxed_in": "r²SCAN+rVV10", "starting_structure": "a calculated one from the Alexandria database"}, "ground_state": {"method": "r²SCAN+rVV10", "program": "dft", "energy_above_hull_meV_per_atom": 11, "magnetic_order": "none"}, "notes_on_the_results": {"on_the_method": {"known_error": "We have no test on bands as narrow as its holes', whose masses depend strongly on the functional, and whose real carriers often hop as small polarons."}}, "run_times": {"this_property": ["r²SCAN+rVV10 single point with band energies, 5 runs (8 atoms, 32 k-points): from 6 s (bands at 285 k-points) to 18 s (bands at 320 k-points) on 16 vCPUs, summing to 59 s.", "BoltzTraP2, band interpolation and Boltzmann transport (8 atoms, 2 bands, 570 irreducible k-points): 6 s on 4 vCPUs (AMD EPYC).", "Together these used 16 vCPU-minutes."]}}